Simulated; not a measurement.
{"title": "SnCl₂(g) → SnCl₂*, at neighbouring atoms of two dimers in one row (bare Ge and bare Ge) on Si(001)-2×1", "sort": "addition to dangling bonds", "process": "epitaxy on Si from the vapour, or its doping, pretreatment or contamination", "equation": "SnCl₂(g) → SnCl₂*", "surface": "Si(001)-2×1: rows of dimers, eight to a cell. It is clean. The site is neighbouring atoms of two dimers in one row (Ge and Ge), which are bare. In the equation, * marks a group on the surface.", "molecules": ["tin dichloride"], "series": [{"series": "addition to dangling bonds, as the reaction changes (crystal: Si; face: (001)-2×1; cover of the other sites: none; at neighbouring atoms of two dimers in one row (bare Ge and bare Ge))", "what_changes": "the reaction", "here": "SnCl₂(g) → SnCl₂*"}, {"series": "addition to dangling bonds, as the site's atoms change (reaction: SnCl₂(g) → SnCl₂*; crystal: Si; face: (001)-2×1; cover of the other sites: none; site: neighbouring atoms of two dimers in one row)", "what_changes": "the site's atoms", "here": "at neighbouring atoms of two dimers in one row (bare Ge and bare Ge)"}, {"series": "addition to dangling bonds, as the site changes (reaction: SnCl₂(g) → SnCl₂*; crystal: Si; face: (001)-2×1; cover of the other sites: none; site's atoms: Ge and Ge)", "what_changes": "the site", "here": "at neighbouring atoms of two dimers in one row (bare Ge and bare Ge)"}], "method": {"slab": "The slab has 7 atomic layers, and was built at the bulk's r²SCAN+rVV10 lattice constants. Its lowest two layers are held, as is the underside's ending of H. The top's reconstruction and cover were chosen, and weren't tested against others. For this record DFT relaxed all but the 64 held atoms of the slab's 144 (Ge₂Si₁₁₀H₃₂), in a periodic cell of 15.37 by 15.37 Å at 90° (2.36 nm²) that is 27.5 Å high.", "dft": "Plane-wave PAW DFT in our DFT code, with a cutoff of 510 eV (around which the plane waves fade out), the single k-point (0.25, 0.25), Gaussian smearing of 0.02 eV and a dipole correction. Each gas is one molecule in a box, at the same cutoff. Structures were converged on r²SCAN+rVV10's own forces, to 0.03 eV/Å unless a doubt says otherwise, by our optimiser, in which a learned potential only chooses the next point. Each energy is then a single point with a search for lower electronic states, magnetic ones included. The values in HSE06-D3(BJ), rev-vdW-DF2 and RPBE are such single points on r²SCAN+rVV10's structures, and not those methods' own minima or saddles. RPBE has no dispersion term, so can put a state that dispersion binds, as it does a large adsorbed molecule, far too high.", "search": "Paths were searched with the potential PET-MAD (PET-MAD-S 1.6, learned from r²SCAN without spin), with D3(BJ) added. From 1 choice of reacting atoms it relaxed 80 poses with the bonds half made, tried to climb from 9 of them to saddles, and drove the bonds from 10 other starts, and found 8 paths, repeats included. 2 of the lowest paths were then tried in DFT. The record gives one that runs downhill from the gas if there is one, and otherwise the lowest, preferring those without side reactions. Each saddle has a negative curvature in DFT, and was followed down on both sides. A lower path, or another reaction altogether, may exist. Any barrier between the gas and the path's start wasn't searched for in DFT.", "zero_point_terms": "They are harmonic, from the vibrations of 10 atoms at and around the reacting bonds, with all the others held. Each is for r²SCAN+rVV10's own states, and needn't suit a method whose value is between others.", "warnings": "The optimiser's points go through the program's interface for dynamics, which can warn of a trajectory's energy whenever the search jumps to an unrelated structure. A real change of electronic state at a given structure shows against its single point, and is then listed as a doubt."}, "known_errors": ["This sort of step missed our check against measurements. Against the measured activation energy of acetylene's sticking on Si(001), with zero-point terms added and the lowest of our mechanisms, r²SCAN+rVV10 was 0.50 eV too low (311% of its size). On the same structures the error was 0.48 eV (302%) in HSE06-D3(BJ), 0.41 eV (255%) in rev-vdW-DF2, 0.01 eV (6%) in RPBE. An apparent activation energy of sticking is only a rough measure of the saddle's energy from the gas.", "In 94 random steps of this kind, a second search with two to four times the tries found a path more than 0.1 eV lower, or one with no barrier, in 6, where barriers averaged 1.0 eV. Six slower ones hadn't ended, and neither search can find a mechanism that wasn't among its routes.", "On our structures, mostly of non-metals, VASP's single points repeated 133 of r²SCAN+rVV10's barriers to 0.008 eV on average (1% of their mean size), and 159 reaction energies to 0.012 eV (1%). A finer k-mesh moved such values by under 0.01 eV on average (under 1%), and by 0.17 eV at most.", "Energies are electronic ones, extrapolated to no smearing, with no zero-point, thermal or entropy terms and no spin–orbit coupling. They hold for this slab and coverage, and the slab's size wasn't varied for this case."], "doubts": ["Some of these results are doubtful; see the notes after them."], "reacting_bonds": {"site_and_mechanism": "the Sn atom bridges the two sites", "bonds_to_form": ["Sn145–Ge11", "Sn145–Ge15"]}, "outcome": "One saddle was found on the path. After that the atoms had to be dragged into the product's bonding, and fell out of it when they were let go, so the path's end is no minimum.", "values": [{"quantity": "barrier, for a part of the step", "definition": "The energy of the saddle less that of the path's start.", "eV": {"r²SCAN+rVV10": 0.09, "HSE06-D3(BJ)": 0.07, "rev-vdW-DF2": 0.08, "RPBE": 0.1}, "agreement": "The slab's 3 methods with dispersion span 0.02 eV.", "zero_point_term_to_add_eV": {"r²SCAN+rVV10": 0.0}}, {"quantity": "saddle's energy from the gas, for a part of the step", "definition": "The energy of the saddle less that of the reactants apart. It's negative where the saddle lies below the gas's level.", "eV": {"r²SCAN+rVV10": -2.32, "HSE06-D3(BJ)": -2.5, "rev-vdW-DF2": -2.04, "RPBE": -1.21}, "agreement": "The slab's 3 methods with dispersion agree on the sign, and span 0.46 eV, or 20% of r²SCAN+rVV10's value. RPBE, without dispersion, has the same sign as r²SCAN+rVV10.", "zero_point_term_to_add_eV": {"r²SCAN+rVV10": 0.04}}, {"quantity": "adsorption energy, with a bond of the step's already formed", "definition": "The energy of the path's start less that of the reactants apart. In that state Ge15–Sn145 formed already, so the step has begun. Only places near the reacting sites were searched.", "eV": {"r²SCAN+rVV10": -2.41, "HSE06-D3(BJ)": -2.57, "rev-vdW-DF2": -2.12, "RPBE": -1.31}, "agreement": "The slab's 3 methods with dispersion agree on the sign, and span 0.45 eV, or 19% of r²SCAN+rVV10's value. RPBE, without dispersion, has the same sign as r²SCAN+rVV10.", "zero_point_term_to_add_eV": {"r²SCAN+rVV10": 0.05}}], "notes": ["Where two minima follow each other on the path, the saddle between them wasn't located. They can differ in conformation or in bonding.", "In the potential, 7 of the 8 paths that were found reached the product with no saddle.", "No rate is given, since the barrier or the vibrations that were calculated don't support one.", "HSE06-D3(BJ)'s values are less sure, since the program warned of the surface before the step, the path's start, the saddle and intermediate 1 (dispersion reference change)."], "states": {"about": "All of these are r²SCAN+rVV10's, unless a key names another method. An atom's number is its place in the cell, and a bonded neighbour is any atom within about 1.3 times the sum of the covalent radii, which at a saddle can be a mere contact. Energies count from the surface before the step, with any arriving gas far away. An imaginary wavenumber is from DFT's curvature along a direction that the optimiser's model gave, so its size is a lower limit. Bader's charges are left out where their basins were doubtful, and on a slab with covalent bonds between like atoms, where their signs can mislead. Löwdin's are on another scale, and are too positive by the electrons that their orbitals miss, as their mean shows. A slab's gap and edges are those of the whole thin slab at its k-points, surface states and underside included, so they aren't the material's own. Those points omit Γ, so they can overstate even the slab's gap, and serve only to compare states. Where a molecule has no bound empty level, its LUMO is a state of its box. The dipole is the whole cell's, and is positive where its positive end is on top.", "in_order": [{"state": "the surface before the step", "is": "a minimum", "bonded_neighbours_Å": {"Ge11": "Si27 2.38, Si23 2.38, Si12 2.41", "Ge15": "Si16 2.45, Si27 2.46, Si31 2.46"}, "loewdin_charges_e": {"Ge11": 0.17, "Ge15": -0.16, "mean of all atoms": 0.04}, "gap_eV": {"r²SCAN+rVV10": 0.61, "HSE06-D3(BJ)": 0.99}, "band_edges_from_the_vacuum_eV": {"r²SCAN+rVV10": {"highest_filled": -5.33, "lowest_empty": -4.73}, "HSE06-D3(BJ)": {"highest_filled": -5.49, "lowest_empty": -4.51}}, "dipole_e_Å": -0.3}, {"state": "the arriving gas", "is": "a molecule of SnCl₂", "bonded_neighbours_Å": {"Sn145": "Cl146 2.37, Cl147 2.37"}, "loewdin_charges_e": {"Sn145": 0.79, "mean of all atoms": 0.04}, "homo_lumo_gap_eV": {"r²SCAN+rVV10": 3.53, "HSE06-D3(BJ)": 4.16}}, {"state": "the path's start", "is": "a minimum", "energy_eV": -2.41, "lengths_Å": {"Sn145–Ge11": 4.25, "Sn145–Ge15": 2.7}, "bonded_neighbours_Å": {"Ge11": "Si27 2.39, Si23 2.43, Si12 2.46, Cl146 2.52", "Ge15": "Si27 2.37, Si31 2.38, Si16 2.43, Sn145 2.70", "Sn145": "Cl146 2.55, Cl147 2.77, Ge15 2.70"}, "loewdin_charges_e": {"Ge11": 0.17, "Ge15": -0.18, "Sn145": 0.57, "mean of all atoms": 0.04}, "gap_eV": {"r²SCAN+rVV10": 0.64, "HSE06-D3(BJ)": 1.02}, "dipole_e_Å": 0.04, "other_bonds_since_the_reactants": "Ge11–Cl146 and Si16–Cl147 formed"}, {"state": "the saddle", "is": "a saddle", "energy_eV": -2.32, "lengths_Å": {"Sn145–Ge11": 3.9, "Sn145–Ge15": 2.72}, "imaginary_wavenumber_per_cm": 43, "bonded_neighbours_Å": {"Ge11": "Si27 2.38, Si23 2.40, Si12 2.47, Cl146 2.42", "Ge15": "Si27 2.39, Si31 2.41, Si16 2.45, Sn145 2.72", "Sn145": "Cl146 2.63, Cl147 2.93, Ge15 2.72"}, "loewdin_charges_e": {"Ge11": 0.18, "Ge15": -0.2, "Sn145": 0.59, "mean of all atoms": 0.04}, "gap_eV": {"r²SCAN+rVV10": 0.65, "HSE06-D3(BJ)": 1.02}, "dipole_e_Å": 0.08, "other_bonds_since_the_reactants": "Ge11–Cl146 and Si16–Cl147 formed, and Sn145–Cl147 parted"}, {"state": "intermediate 1", "is": "a minimum", "energy_eV": -2.66, "lengths_Å": {"Sn145–Ge11": 3.41, "Sn145–Ge15": 2.98}, "bonded_neighbours_Å": {"Ge11": "Cl146 2.34, Si27 2.36, Si23 2.37, Si12 2.46", "Ge15": "Si27 2.42, Si16 2.47, Si31 2.48, Sn145 2.98", "Sn145": "Cl146 2.72, Cl147 2.99, Si12 2.87, Ge15 2.98"}, "loewdin_charges_e": {"Ge11": 0.2, "Ge15": -0.22, "Sn145": 0.49, "mean of all atoms": 0.04}, "gap_eV": {"r²SCAN+rVV10": 0.64, "HSE06-D3(BJ)": 1.01}, "dipole_e_Å": -0.05, "other_bonds_since_the_reactants": "Ge11–Cl146, Si12–Sn145 and Si16–Cl147 formed, and Sn145–Cl147 parted"}, {"state": "the path's end", "is": "no minimum, but the point to which the atoms were dragged", "energy_eV": -2.6, "lengths_Å": {"Sn145–Ge11": 3.19, "Sn145–Ge15": 2.87}, "other_bonds_since_the_reactants": "Ge11–Cl146, Si12–Sn145 and Si16–Cl147 formed, and Sn145–Cl147 parted"}]}, "structures": {"about": "Positions in Å of the reacting groups and the atoms that hold them, with the vacuum along +z. The slab is periodic in its plane, so two bonded atoms may be printed a cell apart. The minima and saddles are r²SCAN+rVV10's.", "the path's start": "Ge11 8.66 7.73 14.84; Si12 11.07 7.71 15.32; Ge15 8.35 11.51 14.98; Si16 10.78 11.49 14.81; Si23 7.79 5.68 13.86; Si27 7.79 9.61 13.65; Si31 7.76 13.46 13.75; Sn145 8.43 10.94 17.62; Cl146 7.96 8.48 17.14; Cl147 11.11 11.28 17.01", "the saddle": "Ge11 8.56 7.69 14.79; Si12 10.96 7.77 15.33; Ge15 8.41 11.45 15.05; Si16 10.85 11.52 14.81; Si23 7.78 5.64 13.82; Si27 7.80 9.63 13.63; Si31 7.78 13.42 13.80; Sn145 8.76 10.44 17.55; Cl146 7.56 8.19 16.94; Cl147 11.43 11.46 16.90"}, "notes_on_the_results": {"doubts": ["By intermediate 1, Si12–Sn145 and Si16–Cl147 formed, and Sn145–Cl147 parted too. The equation doesn't show that, and the energies include it.", "Another proposed path, which might be lower, came to nothing in DFT. It reacted in another way first.", "At the saddle none of the step's own bonds is clearly forming or breaking: each is either well beyond a bond's length or little changed by the unstable mode, in which Sn145 moves most. So it's either a very loose saddle or that of another motion on the way, such as a group's turning. Values that rest on it are this path's, and a better path may lie lower."]}, "run_times": ["relaxations with the learned potential PET-MAD and D3(BJ) (144 atoms): 35 s on 8 vCPUs (Intel Xeon).", "r²SCAN+rVV10 relaxation in our DFT code, with the learned potential PET-MAD choosing the steps, 2 runs (144 atoms): 87 s each on 16 vCPUs (AMD EPYC).", "r²SCAN+rVV10 single point in our DFT code, with a search for lower electronic states, 6 runs (144 to 147 atoms): 112 to 454 s each on 16 vCPUs (AMD EPYC, Intel Xeon).", "search for the step's paths with the learned potential PET-MAD and D3(BJ) (147 atoms): 957 s on 16 vCPUs (AMD EPYC).", "r²SCAN+rVV10 relaxation of a molecule in our DFT code, with the learned potential PET-MAD choosing the steps (3 atoms): 27 s on 8 vCPUs (AMD EPYC 9755).", "r²SCAN+rVV10 single point of a molecule in our DFT code, with a search for lower electronic states (3 atoms): 41 s on 8 vCPUs (Intel Xeon).", "r²SCAN+rVV10 search for saddles and their ends in our DFT code, with the learned potential PET-MAD choosing the steps (147 atoms): 8,885 s on 16 vCPUs (AMD EPYC).", "rev-vdW-DF2 single point of a molecule in our DFT code, with a search for lower electronic states (3 atoms): 28 s on 8 vCPUs (Intel Xeon).", "RPBE single point of a molecule in our DFT code, with a search for lower electronic states (3 atoms): 9 s on 8 vCPUs (Intel Xeon).", "HSE06-D3(BJ) single point of a molecule in our DFT code, with a search for lower electronic states (3 atoms): 26 s on 8 vCPUs (Intel Xeon).", "rev-vdW-DF2 single point in our DFT code, with a search for lower electronic states (144 atoms): 62 s on 16 vCPUs (AMD EPYC).", "RPBE single point in our DFT code, with a search for lower electronic states (144 atoms): 46 s on 16 vCPUs (AMD EPYC).", "HSE06-D3(BJ) single point in our DFT code, with a search for lower electronic states (144 atoms): 23 s on one H200.", "rev-vdW-DF2 single points on 3 structures in our DFT code, with a search for lower electronic states (147 atoms): 204 s on 16 vCPUs (AMD EPYC).", "RPBE single points on 3 structures in our DFT code, with a search for lower electronic states (147 atoms): 390 s on 16 vCPUs (Intel Xeon).", "HSE06-D3(BJ) single points on 3 structures in our DFT code, with a search for lower electronic states (147 atoms): 75 s on one H100.", "r²SCAN+rVV10 force constants by finite differences in our DFT code (3 atoms): 81 s on 8 vCPUs (Intel Xeon).", "r²SCAN+rVV10 force constants by finite differences in our DFT code, 4 runs (144 to 147 atoms): 535 to 1,679 s each on 16 vCPUs (AMD EPYC, Intel Xeon)."]}